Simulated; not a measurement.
{"formula": "MnTi(BO3)2", "space_group": "R-3", "property": "orbital make-up of the electronic states", "method": {"name": "r²SCAN+U (U = 1.7 eV on Mn and 1.4 eV on Ti), with Löwdin's projections of the states", "program": "our DFT code", "known_error": "In our tests on eleven compounds of Cr to Ni, VASP's U, which acts on other orbitals than our DFT code's, gave the d states 1 to 9 points more of the valence edge, in one made the lowest empty state another band's, and moved the d states' centre up by up to 0.4 eV and the anion's p down by up to 0.6 in the five where those were compared, while another choice of orbitals often changes a share by 10 to 60% of itself."}, "notes": ["Our DFT code projects the states on free atoms' orbitals, made orthogonal by Löwdin's method, and our own script averages over energy, so counts and shares are approximate.", "A shell's centre is the mean energy of the middle 80% of its filled states, over all its element's atoms, and its marks are the means around their 10% and 90% points. Its count includes its share of the bonds, so a formally empty shell has one too.", "What a shell has below the lowest energy that is counted, as in the 2s bands of N, O and F, is left out, so its count can be short.", "Energies are from the valence-band top, and states are counted down to −12 eV. A shell may have gaps between its marks, so its centre is a mean and needn't be a level. Weight in a distant band can pull a mark far out, and the centre too.", "The U lowers the filled states of the shell that it acts on and raises the empty ones, so these figures depend on its size.", "The shares of the highest filled and the lowest empty state are means over any states that are degenerate with them. Those within 0.3 eV can differ, since a flatter band nearby can outweigh that state.", "The rest of the states lies in shells that aren't named, such as most elements' outer s, or in no orbital, as between the atoms. Most metals' empty p shells aren't projected on, so their neighbours' counts and shares take in part of that weight.", "The remaining notes are on the crystal's structure and ground state.", "In our tests on oxides of divalent Mn or Ni, the gap in r²SCAN with a U was mostly too narrow, by up to 1.8 eV.", "r²SCAN+U can choose the wrong magnetic order, or give one to a crystal that really has none."], "caution": "The crystal's structure or ground state is in some doubt; see the notes after the results.", "values": {"filled_shells": {"Mn 3d": {"electrons_per_atom": 5.1, "centre_eV": -2.12, "lower_mark_eV": -4.6, "upper_mark_eV": -0.2}, "Ti 3d": {"electrons_per_atom": 1.8, "centre_eV": -4.59, "lower_mark_eV": -7.2, "upper_mark_eV": -1.7}, "B 2p": {"electrons_per_atom": 1.0, "centre_eV": -5.79, "lower_mark_eV": -6.8, "upper_mark_eV": -3.4}, "O 2p": {"electrons_per_atom": 5.0, "centre_eV": -4.06, "lower_mark_eV": -7.0, "upper_mark_eV": -1.7}}, "shares_within_0.3_eV_of_the_valence_band_top_percent": {"Mn 3d": 52, "O 2p": 40, "Ti 3d": 3, "B 2p": 1, "the rest": 4}, "shares_within_0.3_eV_of_the_conduction_band_bottom_percent": {"Ti 3d": 84, "O 2p": 10, "B 2p": 2, "Mn 3d": 1, "the rest": 3}, "shares_of_the_highest_filled_state_percent": {"O 2p": 49, "Mn 3d": 47, "Ti 3d": 1, "B 2p": 1, "the rest": 3}, "shares_of_the_lowest_empty_state_percent": {"Ti 3d": 85, "O 2p": 9, "B 2p": 2, "Mn 3d": 1, "the rest": 3}}, "structure": {"cell": {"a": 4.715, "c": 14.923}, "sites": [["Mn", "3a", 0, 0, 0], ["Ti", "3b", 0, 0, 0.5], ["B", "6c", 0, 0, 0.2437], ["O", "18f", 0.027, 0.3044, 0.2444]], "relaxed_in": "r²SCAN+U (U = 1.7 eV on Mn and 1.4 eV on Ti)", "starting_structure": "a calculated one from the Open Quantum Materials Database"}, "ground_state": {"method": "r²SCAN+U", "program": "our DFT code", "energy_above_hull_meV_per_atom": 4, "magnetic_order": "antiferromagnetic", "kind_of_order_is_decided_in_this_method": false}, "notes_on_the_results": {"notes": ["The remaining notes are on the crystal's structure and ground state.", "The magnetic order is undecided, since the lowest states are too close to rank with confidence.", "The gap depends on the order: in r²SCAN+U and on the same k-points, another state, with a net moment of 5.0 μB per formula unit, has a gap that is 0.14 eV narrower."]}, "run_times": {"this_property": ["Our DFT code, r²SCAN+U single point with density of states (20 atoms, 120 k-points, 1,001-point k-mesh for the density of states, spin-polarised): 45 s on 16 vCPUs (AMD EPYC)."]}}